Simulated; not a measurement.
{"formula": "Ca2MgPd3Sb4", "space_group": "P-4m2", "property": "electric field gradients and quadrupole couplings", "method": {"name": "r²SCAN", "program": "our DFT code", "known_error": "In our tests on 74 crystals, 83 quadrupole couplings of various elements lay typically 10% from the measured ones, and within 25% four times in five, though small ones can be far off."}, "notes": ["The gradients are for atoms at rest. Vzz is the tensor's principal value of largest size. A coupling is the size of eQVzz/h, for the isotope's tabulated quadrupole moment Q (Stone, IAEA, INDC(NDS)-0833, 2021). A site's number counts its element's sites in the structure's order.", "Spin–orbit coupling is left out, which can move the gradients at and beside Sb. In our tests it moved some heavy elements' by next to nothing, and Bi's in Bi₂Se₃ by over half."], "caution": "Some of these results are doubtful; see the notes after them.", "values": {"sites": {"Ca": {"Vzz_1e21_V_per_m2": 1.26, "asymmetry": 0.07, "isotope": "43Ca", "quadrupole_coupling_size_MHz": 1.25, "highest_NQR_line_MHz": 0.267}, "Mg": {"Vzz_1e21_V_per_m2": -0.34, "asymmetry": 0.0, "isotope": "25Mg", "quadrupole_coupling_size_MHz": 1.64, "highest_NQR_line_MHz": 0.493}, "Pd1": {"Vzz_1e21_V_per_m2": 0.17, "asymmetry": 0.0, "isotope": "105Pd", "quadrupole_coupling_size_MHz": 2.69, "highest_NQR_line_MHz": 0.806}, "Pd2": {"Vzz_1e21_V_per_m2": -7.18, "asymmetry": 0.07, "isotope": "105Pd", "quadrupole_coupling_size_MHz": 115, "highest_NQR_line_MHz": 34.3}, "Sb1": {"Vzz_1e21_V_per_m2": -21.5, "asymmetry": 0.0, "Vzz_axis": "along c", "isotope": "121Sb", "quadrupole_coupling_size_MHz": 282, "highest_NQR_line_MHz": 84.6}, "Sb2": {"Vzz_1e21_V_per_m2": -24.5, "asymmetry": 0.0, "Vzz_axis": "along c", "isotope": "121Sb", "quadrupole_coupling_size_MHz": 321, "highest_NQR_line_MHz": 96.3}, "Sb3": {"Vzz_1e21_V_per_m2": 11.2, "asymmetry": 0.32, "Vzz_axis": "at right angles to c", "isotope": "121Sb", "quadrupole_coupling_size_MHz": 147, "highest_NQR_line_MHz": 43.2}}}, "structure": {"cell": {"a": 4.413, "c": 11.905}, "sites": [["Ca", "2g", 0, 0.5, 0.2498], ["Mg", "1a", 0, 0, 0], ["Pd", "1b", 0.5, 0.5, 0], ["Pd", "2g", 0, 0.5, 0.6345], ["Sb", "1c", 0.5, 0.5, 0.5], ["Sb", "1d", 0, 0, 0.5], ["Sb", "2g", 0, 0.5, 0.8549]], "relaxed_in": "r²SCAN", "starting_structure": "a calculated one from the Alexandria database"}, "ground_state": {"method": "r²SCAN", "program": "our DFT code", "energy_above_hull_meV_per_atom": 69, "magnetic_order": "none"}, "notes_on_the_results": {"notes": ["By Löwdin's projections, Sb1's p orbital along the axis of Vzz holds 1.35 electrons, and the two across it 1.03 each on average; Sb2's p orbital along the axis of Vzz holds 1.36 electrons, and the two across it 1.02 each on average; Sb3's p orbital along the axis of Vzz holds 1.31 electrons, and the two across it 1.44 each on average. These counts move charge from anions to cations, so they compare only between sites with like neighbours, and to about 0.03 electron. In our tests such counts followed large changes of a gradient, but not always those of about 10%.", "The gradient at Pd1 and Pd2 is what is left of large parts that cancel. In our repeats of gradients over 0.3 × 10²¹ V/m² that passed our other checks, our DFT code's and VASP's sizes differed by over a quarter at 3 of 36 sites of Pd and 12 of 55 of Pt.", "At Ca, Mg, Pd1 and Pd2, a coarser mesh of k-points may change the gradient by up to a quarter, or by 0.04 × 10²¹ V/m² where it is small."]}, "run_times": {"this_property": ["Our DFT code, r²SCAN single point with electric field gradients (10 atoms, 1,690 k-points): 21 s on 16 vCPUs (AMD EPYC).", "Our DFT code, r²SCAN single point with electric field gradients (10 atoms, 800 k-points): 67 s on 4 vCPUs (Intel Xeon).", "Our DFT code, r²SCAN single point (10 atoms, 384 k-points): 39 s on 4 vCPUs (AMD EPYC).", "Together these used 13 vCPU-minutes."]}}